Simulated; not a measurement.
{"formula": "Sc3Ni2Ru", "space_group": "P4/mmm", "property": "Mössbauer parameters", "of": {"nucleus": "99Ru"}, "method": {"name": "r²SCAN", "program": "dft", "known_error": "In our tests its isomer shifts missed 11 measured ones by 0.06 mm/s on average, of a range of 1.9."}, "notes": ["The parameters are for atoms at rest. Velocities are for the γ ray of 89.4 keV. The coupling is eQVzz, for the excited level's tabulated quadrupole moment Q of +231 mb (Stone, IAEA, INDC(NDS)-0833, 2021).", "The isomer shift is against Ru metal, from the density at the nucleus by a straight line that is fitted to the measured shifts of 11 sites. Four of those are complex ions, which we calculated in salts of our own choice. We haven't compared this nucleus's calculated couplings with measured ones."], "values": {"sites": {"Ru": {"isomer_shift_mm_per_s": -0.06, "quadrupole_coupling_mm_per_s": 0.35, "Vzz_1e21_V_per_m2": 4.47, "asymmetry": 0, "Vzz_axis": "along c"}}}, "structure": {"cell": {"a": 3.197, "c": 9.29}, "sites": [["Sc", "1a", 0, 0, 0], ["Sc", "2g", 0, 0, 0.3336], ["Ni", "2h", 0.5, 0.5, 0.1612], ["Ru", "1d", 0.5, 0.5, 0.5]], "relaxed_in": "r²SCAN", "starting_structure": "a calculated one from the Open Quantum Materials Database"}, "ground_state": {"method": "r²SCAN", "program": "dft", "energy_above_hull_meV_per_atom": 5, "magnetic_order": "none"}, "notes_on_the_results": {"notes": ["By Löwdin's projections, Ru's d orbitals hold 7.61 electrons, and dxy + dx²−y² − (dxz + dyz)/2 − dz² is −0.03, with z along the axis of Vzz. These counts move charge from anions to cations, so they compare only between sites with like neighbours, and to about 0.03 electron. A positive imbalance makes Vzz more positive, but uneven p orbitals, which aren't counted, often outweigh it."]}, "run_times": {"this_property": ["r²SCAN single point with electric field gradients (6 atoms, 3,888 k-points): 14 s on 16 vCPUs (AMD EPYC).", "r²SCAN single point with electric field gradients (6 atoms, 1,960 k-points): 20 s on 4 vCPUs (AMD EPYC).", "r²SCAN single point (6 atoms, 968 k-points): 14 s on 4 vCPUs (AMD EPYC).", "Together these used 6.0 vCPU-minutes."]}}